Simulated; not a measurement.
{"formula": "MnFeTi2O6", "space_group": "P1", "property": "phonon spectrum", "method": {"name": "harmonic phonons by finite displacements in r²SCAN+U", "program": "The DFT code for the forces and phonopy 4.13 for the interpolation, with our own scripts for the force constants and sums", "known_error": "In our tests of r²SCAN on magnetic insulators, mostly with a U, the highest optical frequency at Γ, without any longitudinal shift, was typically 1% from the measured one and at worst 35% (17 crystals), and the entropy, which lacks the spins' part, up to 22% too low (4)."}, "notes": ["The force constants are from frozen waves at 8 distinct wavevectors, on a superlattice that is at least 10 Å across.", "The LO–TO splitting is from Born charges and ε∞ found by perturbation theory with PBEsol+U, on the crystal as relaxed in PBEsol+U, with a U of 3.5 eV on Fe and 3.9 eV on Mn, so the longitudinal modes and the highest frequency are less sure than the rest.", "The optical frequencies at Γ are without the shift of the longitudinal modes.", "The sums over the modes are given whether or not the crystal survives to each temperature, and leave out anharmonicity, thermal expansion and the spins' part.", "An instability between the calculated wavevectors could be missed, as could a weak one to a uniform strain.", "The Debye temperature is that of a Debye spectrum with the same mean frequency, and can lie far from the usual one, which rests on the sound waves.", "The dispersion's lines are in the reciprocal axes of the conventional cell, and run from Γ up to the wave that doubles the primitive cell. A point with * is interpolated, which is least sure for the lowest branches, and can make a real mode imaginary. At ζ = 0 the longitudinal modes have their shift for that direction.", "Wavevectors q are in the reciprocal axes of the conventional cell.", "The remaining notes are on the crystal's structure and ground state.", "In our tests on oxides, the gap in r²SCAN with a U missed measured ones by 0.5 eV on average, and was about as often too wide as too narrow.", "r²SCAN+U can choose the wrong magnetic order, or give one to a crystal that really has none."], "values": {"has_imaginary_modes": false, "highest_frequency_cm-1": 741, "optical_frequencies_at_gamma_cm-1": [165, 194, 199, 207, 218, 237, 241, 258, 275, 282, 296, 329, 336, 365, 371, 397, 414, 460, 466, 472, 485, 508, 525, 597, 600, 675, 685], "highest_longitudinal_frequency_at_gamma_cm-1": 739, "frequencies_at_zone_boundary_cm-1": {"q = (0, 0, 1/2)": [103, 106, 132, 137, 155, 204, 217, 224, 227, 240, 268, 284, 297, 316, 347, 349, 355, 373, 375, 386, 462, 476, 478, 543, 550, 564, 584, 602, 677, 741], "q = (1/2, 1/2, 0)": [112, 124, 130, 147, 152, 171, 211, 235, 243, 269, 270, 277, 296, 306, 312, 335, 352, 397, 406, 426, 433, 443, 457, 503, 531, 583, 631, 652, 691, 741], "q = (1/2, 0, 1/2)": [113, 120, 125, 145, 155, 170, 209, 229, 238, 263, 267, 287, 302, 311, 321, 344, 348, 392, 407, 414, 423, 458, 462, 504, 537, 566, 631, 658, 702, 735], "q = (0, 1/2, 1/2)": [113, 133, 141, 148, 161, 181, 192, 208, 226, 255, 268, 282, 293, 319, 328, 340, 358, 368, 409, 413, 446, 449, 487, 502, 569, 592, 607, 643, 697, 700], "q = (1/2, 0, 0)": [113, 133, 137, 149, 164, 178, 190, 211, 235, 253, 270, 283, 294, 322, 331, 342, 363, 373, 394, 399, 435, 453, 492, 506, 581, 583, 606, 648, 689, 712], "q = (0, 1/2, 0)": [114, 119, 132, 146, 150, 167, 224, 230, 240, 264, 271, 281, 294, 310, 313, 344, 353, 387, 413, 424, 433, 450, 459, 505, 554, 556, 632, 659, 681, 734], "q = (1/2, 1/2, 1/2)": [117, 131, 135, 151, 161, 181, 187, 217, 225, 266, 276, 279, 302, 312, 319, 340, 366, 376, 401, 412, 444, 446, 492, 503, 571, 581, 596, 654, 696, 709]}, "dispersion_cm-1": {"(ζ, 0, 0)": {"ζ = 0": [0, 0, 0, 166, 194, 199, 207, 225, 238, 244, 258, 277, 288, 328, 335, 346, 365, 372, 413, 437, 461, 467, 472, 488, 513, 597, 600, 650, 682, 734], "ζ = 1/4*": [80, 87, 142, 151, 163, 187, 198, 212, 231, 252, 266, 271, 304, 321, 337, 345, 356, 373, 409, 416, 440, 459, 484, 497, 541, 595, 600, 658, 683, 727], "ζ = 1/2": [113, 133, 137, 149, 164, 178, 190, 211, 235, 253, 270, 283, 294, 322, 331, 342, 363, 373, 394, 399, 435, 453, 492, 506, 581, 583, 606, 648, 689, 712]}, "(0, ζ, 0)": {"ζ = 0": [0, 0, 0, 165, 195, 200, 209, 221, 237, 243, 258, 275, 283, 327, 334, 339, 366, 374, 407, 456, 460, 468, 472, 492, 524, 597, 600, 665, 683, 723], "ζ = 1/4*": [63, 68, 139, 154, 173, 184, 195, 226, 233, 251, 258, 280, 291, 323, 332, 348, 359, 374, 407, 440, 444, 449, 471, 500, 536, 582, 613, 669, 682, 729], "ζ = 1/2": [114, 119, 132, 146, 150, 167, 224, 230, 240, 264, 271, 281, 294, 310, 313, 344, 353, 387, 413, 424, 433, 450, 459, 505, 554, 556, 632, 659, 681, 734]}, "(0, 0, ζ)": {"ζ = 0": [0, 0, 0, 166, 194, 199, 207, 221, 238, 258, 275, 282, 294, 312, 329, 336, 365, 371, 397, 415, 460, 467, 472, 507, 522, 590, 598, 600, 682, 728], "ζ = 1/4*": [63, 65, 124, 163, 166, 172, 215, 223, 229, 261, 275, 287, 293, 309, 337, 343, 360, 372, 386, 401, 461, 473, 475, 521, 533, 586, 593, 597, 679, 735], "ζ = 1/2": [103, 106, 132, 137, 155, 204, 217, 224, 227, 240, 268, 284, 297, 316, 347, 349, 355, 373, 375, 386, 462, 476, 478, 543, 550, 564, 584, 602, 677, 741]}}, "density_of_states": {"bin_width_cm-1": 40, "percent_of_modes": [0, 1, 4, 9, 7, 8, 8, 9, 9, 6, 6, 8, 4, 3, 5, 4, 3, 4, 2]}, "mean_frequency_cm-1": 361, "mean_frequency_by_element_cm-1": {"Mn": 189, "Fe": 195, "Ti": 320, "O": 430}, "debye_temperature_of_the_mean_frequency_K": 692, "widest_gap_cm-1": 0, "zero_point_energy_meV_per_atom": 67.0, "vibrational_free_energy_meV_per_atom": {"50 K": 67, "100 K": 66, "200 K": 58, "298 K": 44, "600 K": -38, "1000 K": -201}, "vibrational_entropy_J_per_K_mol_atoms": {"50 K": 0.7, "100 K": 3.5, "200 K": 11.0, "298 K": 17.9, "600 K": 32.9, "1000 K": 45.0}, "isochoric_heat_capacity_J_per_K_mol_atoms": {"50 K": 1.9, "100 K": 6.9, "200 K": 15.0, "298 K": 19.1, "600 K": 23.2, "1000 K": 24.3}, "isochoric_specific_heat_at_298_K_J_per_g_K": 0.632, "mean_on_site_force_constant_N_per_m": {"Mn": 137, "Fe": 145, "Ti": 366, "O": 198}, "rms_displacement_along_one_axis_at_298_K_Å": {"Mn": 0.078, "Fe": 0.075, "Ti": 0.066, "O": 0.076}, "rms_displacement_along_one_axis_at_0_K_Å": {"Mn": 0.043, "Fe": 0.042, "Ti": 0.039, "O": 0.054}, "rms_displacement_by_axis_at_298_K_Å": {"Mn": {"a": 0.076, "b": 0.078, "c": 0.077}, "Fe": {"a": 0.074, "b": 0.074, "c": 0.074}, "Ti": {"a": 0.065, "b": 0.064, "c": 0.067}, "O": {"a": 0.074, "b": 0.075, "c": 0.078}}}, "structure": {"cell": {"a": 5.111, "b": 5.114, "c": 5.552, "alpha": 91.15, "beta": 116.32, "gamma": 119.56}, "sites": [["Mn", "1a", 0, 0, 0], ["Fe", "1a", 0.4272, 0.7105, 0.1435], ["Ti", "1a", 0.0097, 0.5025, 0.5165], ["Ti", "1a", 0.425, 0.2095, 0.6349], ["O", "1a", 0.214, 0.7911, 0.3442], ["O", "1a", 0.2371, 0.9198, 0.8094], ["O", "1a", 0.4953, 0.5729, 0.8197], ["O", "1a", 0.5533, 0.4064, 0.348], ["O", "1a", 0.8862, 0.3109, 0.808], ["O", "1a", 0.9438, 0.1364, 0.3464]], "relaxed_in": "r²SCAN+U (U = 1.7 eV on Mn, 2.5 eV on Fe and 1.4 eV on Ti)", "starting_structure": "a calculated one from the Materials Project"}, "ground_state": {"method": "r²SCAN+U", "program": "dft", "energy_above_hull_meV_per_atom": 0, "magnetic_order": "antiferromagnetic"}, "notes_on_the_results": {"notes": ["The zone's boundary is listed only where a wave doubles the cell. The softest mode there has 46% of its kinetic energy on Ti, 30% on O and 22% on Mn. Ti moves furthest.", "The spectrum has no gap wider than 6 cm⁻¹.", "The forces are those of its calculated antiferromagnetic order at 0 K."]}, "run_times": {"this_property": ["r²SCAN+U single point, 280 runs (spin-polarised): from 23 s (20 atoms, 108 k-points) to 1.9 min (40 atoms, 54 k-points) on 16 vCPUs, summing to 4.3 h.", "PBEsol+U single point, 4 runs (20 atoms, spin-polarised): from 20 s (24 k-points, light settings) to 39 s (48 k-points) on 4 vCPUs (AMD EPYC), summing to 1.7 min.", "PBEsol+U single point (20 atoms, 192 k-points, spin-polarised): 56 s on 16 vCPUs (AMD EPYC).", "PBEsol+U search for the lowest filling of the orbitals, 2 runs (20 atoms, 12 k-points, spin-polarised, light settings): 23 to 42 s each on 4 vCPUs (AMD EPYC).", "PBEsol+U relaxation (20 atoms, 48 k-points, spin-polarised, 6 steps): 22 s on 16 vCPUs (AMD EPYC).", "PBEsol+U single point with band energies, 3 runs (20 atoms, 192 k-points, spin-polarised): from 42 s (bands at 30 k-points) to 80 s (bands at 132 k-points) on 16 vCPUs (AMD EPYC), summing to 3.0 min.", "PBEsol+U DFPT permittivity and Born charges with their ground state (20 atoms, 72 k-points, 288-point k-mesh for the field's response in a reduced basis, spin-polarised): 7.6 min on 32 vCPUs (AMD EPYC).", "phonopy, phonon spectrum and thermal properties from given force constants (10 atoms): 6 s on 4 vCPUs (AMD EPYC).", "phonopy, phonon density of states from given force constants (10 atoms): 4 s on 4 vCPUs (AMD EPYC).", "phonopy, phonon dispersion from given force constants (10 atoms): 2 s on 4 vCPUs (AMD EPYC).", "Together these used 74 vCPU-hours."]}}